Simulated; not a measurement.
{"formula": "Tb2ErN3", "space_group": "P-3m1", "property": "effective masses", "method": {"name": "r²SCAN without spin–orbit coupling or phonons, as the bare bands' conductivity masses, averaged over each edge's carriers at 300 K", "program": "Our DFT code and BoltzTraP2 26.3.1"}, "notes": ["A carrier's mass is the harmonic mean over directions.", "The distance to the next band is the least at one k-point, among the states within 0.1 eV of the edge.", "Real 4f levels, which are left out, can lie within the gap, and then take the place of a band edge.", "The remaining notes are on the crystal's structure and ground state.", "Tb and Er are calculated as trivalent, with their 4f electrons held in the core, so those moments and levels are left out. Their PAW files are pslibrary's, regenerated with an added f projector that was set by agreement with VASP."], "caution": "Some of these results are doubtful; see the notes after them.", "values": {"electron_mass_mₑ": 0.18, "electron_density_of_states_mass_mₑ": 0.54, "effective_density_of_conduction_states_at_300_K_per_cm3": 1e+19, "conduction_bottom_at": "M", "distance_to_the_next_conduction_band_eV": 3.49, "hole_mass_mₑ": 0.47, "hole_masses_by_direction_mₑ": {"in the ab plane": 0.46, "along c": 0.48}, "hole_density_of_states_mass_mₑ": 1.1, "effective_density_of_valence_states_at_300_K_per_cm3": 2.9e+19, "valence_top_at": "Γ", "distance_to_the_next_valence_band_eV": 0.0}, "structure": {"cell": {"a": 3.458, "c": 8.471}, "sites": [["Tb", "2d", "1/3", "2/3", 0.3315], ["Er", "1a", 0, 0, 0], ["N", "1b", 0, 0, 0.5], ["N", "2d", "1/3", "2/3", 0.8373]], "relaxed_in": "r²SCAN", "starting_structure": "a calculated one from the Open Quantum Materials Database"}, "ground_state": {"method": "r²SCAN", "program": "our DFT code", "energy_above_hull_meV_per_atom": 5, "magnetic_order_without_4f_moments": "none"}, "notes_on_the_results": {"notes": ["Three bands meet at the valence top, to within 5 meV.", "The gap of these bands, 0.35 eV, is well under HSE06's, 0.83, so a light band's mass is probably too light.", "The remaining notes are on the crystal's structure and ground state.", "In r²SCAN, a gap as narrow as this crystal's is often half the real one, or less."], "on_the_method": {"known_error": "These bands' gap is far from HSE06's, which our tests don't cover, and a light band's mass can then be off by a factor of two or more."}}, "run_times": {"this_property": ["Our DFT code, r²SCAN single point with band energies, 6 runs (6 atoms, 243 k-points): from 8 s (bands at 69 k-points) to 15 s (bands at 320 k-points) on 4 vCPUs (Intel Xeon), summing to 66 s.", "BoltzTraP2, band interpolation and Boltzmann transport (6 atoms, 4 bands, 742 irreducible k-points): 40 s on 4 vCPUs (AMD EPYC).", "Together these used 7.1 vCPU-minutes."]}}